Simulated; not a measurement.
{"formula": "C15H11Br2N3Zn", "space_group": "C2/c", "property": "refractive index and optical absorption", "method": {"name": "r²SCAN+rVV10 by independent particles, moved to HSE06's gap, without excitons, local fields, phonons or spin–orbit coupling", "program": "dft", "known_error": "In our tests on three crystals of molecules or rare-gas atoms the refractive index was 6 to 9% too high, partly because their relaxed cells are denser than the measured ones."}, "notes": ["Local fields, which are strong in a molecule or a molecular ion, would lower the index most along its bonds, and can halve the birefringence.", "The onsets rest on HSE06's gap, which is too narrow in such crystals, and leave out excitons, which lower a real edge and so take back much of that error, or reverse it. In our two tests, that gap lay 0.3 and 0.4 eV above the measured edge of absorption.", "Coordinates of k are in the reciprocal axes of the conventional cell.", "The remaining notes are on the crystal's structure and ground state.", "In a crystal of molecules, the gap in r²SCAN+rVV10 was typically 35 to 45% narrower than by G₀W₀ in our tests."], "caution": "Some of these results are doubtful; see the notes after them.", "values": {"refractive_index_at_long_wavelengths": 1.9, "electronic_permittivity": 3.6, "refractive_index_at_589_nm": 1.97, "refractive_index_at_589_nm_by_polarisation": {"at 56° from c": 1.65, "along b": 2.09, "at 18° from a": 2.15}, "birefringence_at_long_wavelengths": 0.415, "birefringence_at_589_nm": 0.493, "abbe_number": 15, "onset_of_direct_absorption_at_1_per_μm_eV": 3.69, "onset_above_band_gap_eV": 0.07, "onset_of_direct_absorption_at_10_per_μm_eV": 3.93, "direct_absorption_at_589_nm_per_μm": 0, "efficiency_of_an_ideal_solar_cell_0.5_μm_thick_by_direct_absorption_percent": 0.6}, "structure": {"cell": {"a": 16.802, "b": 9.272, "c": 11.391, "beta": 127.37}, "sites": [["Zn", "4e", 0, 0.2416, 0.25], ["C", "4e", 0, 0.7212, 0.25], ["C", "8f", 0.0495, 0.0539, 0.7101], ["C", "8f", 0.0499, 0.2041, 0.7065], ["C", "8f", 0.1017, 0.0405, 0.1721], ["C", "8f", 0.1349, 0.2763, 0.1497], ["C", "8f", 0.158, 0.0117, 0.629], ["C", "8f", 0.1934, 0.2327, 0.1077], ["C", "8f", 0.2054, 0.0863, 0.0979], ["N", "4e", 0, 0.0165, 0.25], ["N", "8f", 0.0909, 0.1826, 0.1819], ["H", "4e", 0, 0.6044, 0.25], ["H", "8f", 0.0869, 0.2619, 0.6693], ["H", "8f", 0.1218, 0.3897, 0.1561], ["H", "8f", 0.164, 0.1264, 0.6174], ["H", "8f", 0.2272, 0.3137, 0.0822], ["H", "8f", 0.2508, 0.0464, 0.0665], ["Br", "8f", 0.1234, 0.3822, 0.4665]], "relaxed_in": "r²SCAN+rVV10", "starting_structure": "a measured one from the Crystallography Open Database"}, "ground_state": {"method": "r²SCAN+rVV10", "program": "dft", "energy_above_hull_meV_per_atom": 194, "magnetic_order": "none"}, "notes_on_the_results": {"notes": ["Every transition is moved up by 0.87 eV, which makes the least direct gap 3.67 eV, as in HSE06. The band gap in HSE06 is 3.62 eV, and without phonons nothing is absorbed between the two.", "The transition across r²SCAN+rVV10's least direct gap, at a point near k = (1, 0.23, 0), is weak: its Kane energy 2|p|²/m is 0.03 eV, as a mean over polarisations. The first transition at that point whose mean Kane energy is 1 eV or more lies 0.79 eV higher.", "The polarisations' onsets lie close together: their spread, from where one reaches 1 per μm to where all do, is 0.07 eV.", "Up to 11 eV, the mean ε₂, smoothed by 0.1 eV, has 7 peaks, of which the lowest in energy and the most prominent are 4.5 at 4.2 eV, 3.2 at 6.0 eV, 2.6 at 7.4 eV and 2.6 at 9.9 eV.", "Spin–orbit coupling, which is left out, narrows the band gap by 0.05 eV, and may move the onsets by as much.", "The remaining notes are on the crystal's structure and ground state.", "Its volume ends 5% smaller than in the measured structure from which it began. The calculation leaves out thermal and zero-point expansion."]}, "run_times": {"this_property": ["HSE06 single point with band energies (64 atoms, 16 k-points, bands at 5 k-points): 64 s on 32 vCPUs (Intel Xeon).", "r²SCAN+rVV10 single point with independent-particle optics (64 atoms, 3×3×3 k-mesh, 276 bands, k·p interpolation between the k-points): 2.2 min on 16 vCPUs (Intel Xeon).", "r²SCAN+rVV10 single point with independent-particle optics (64 atoms, 3×3×3 k-mesh, 1 k-point for the optics, 92 empty bands): 42 s on 16 vCPUs (Intel Xeon).", "Together these used 81 vCPU-minutes."]}}